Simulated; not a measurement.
{"about": "The threshold displacement energy is the least kinetic energy that one atom of a crystal has to be given for a defect to be left behind. It decides which ions and electrons damage the crystal in plasma etching, ion implantation and electron microscopy, and it depends strongly on the direction of the kick.", "case": "Mo, bonded to 6 S, in MoS2 (2H structure), kicked in one direction (random direction 4, along [−1 0.5 0.5 0.29], 24° from pointing at a bonded neighbour)", "series": ["Displacing Mo, bonded to 6 S, in MoS2 (2H structure), as the kick's direction (indexed in hexagonal axes) changes", "Displacing an atom A, bonded to 6 X, in crystals AX2 of the 2H structure, with the kick's direction fixed (random direction 4, along [−1 0.5 0.5 0.29], 24° from pointing at a bonded neighbour), as the crystal changes"], "method": "Born–Oppenheimer molecular dynamics in r²SCAN, in VASP (plane waves to 300 eV, the PAW files Mo_pv, S, the Γ point alone, no spin, and Gaussian smearing of 0.1 eV), in a cell of 150 atoms at the lattice constants of r²SCAN+rVV10. One atom of the relaxed crystal is given the kick, and our own velocity Verlet integrator moves the atoms on VASP's forces. Friction on the half of the atoms that lie farthest from the kick stands in for the rest of the crystal. A trajectory ends once every atom is back on a site of its own element, though not necessarily its first one, or once the damage has stopped changing. What is left is then relaxed, and counts as damage if an atom is still out of place and the cell lies over 0.5 eV above the perfect one. The kick is raised in strides of 20%, or more while no atom gets far, and the first stride that leaves damage is halved. Where an atom first went over 1.8 bonds and came back, at under two thirds of the threshold, the kicks 9.5% on either side are tried too. This is the bulk crystal, in which the next layer stops an atom that would leave a monolayer.", "limits": "The nuclei are classical and start at rest, with no thermal or zero-point motion, which would blur the threshold. The electrons stay in their lowest state without spin, so excited states and doping play no part. The cell as a whole is neutral, though a vacancy and an interstitial in it can take opposite charges. Damage counts as lasting if it's still there at the end, however small the barrier to its healing, so much of it may not survive at room temperature. A stronger kick doesn't always leave more damage, and a narrow window of damage can be missed between the kicks that were tried, or below them.", "tests_of_the_method": "The cell's size, the friction and the rules for ending a trajectory were tested without DFT, on 180 thresholds in eight classical models of Si, diamond, SiC, GaN, CdTe, quartz and MgO, against longer runs in cells of about 4,000 atoms with no friction, and with the damage relaxed in both. Of the thresholds for any damage, 60% were the same and 86% within 20%, but 8% differed by over a factor of 1.5, and those for a vacancy and an interstitial did about as well. In the same models a search in steps of 9.5% found a lower window of damage in a tenth of the cases, a median 30% lower. The PAW files' errors at short range are from two free atoms' energy in r²SCAN, in VASP at 400 eV, less that with all electrons, in PySCF. Of 24 relaxed vacancy–interstitial pairs that were drawn at random (in Al2O3, AlN, GaAs, Ge, MgO, Si3N4, SiC, SiGe, SiO2), and run for 0.5 ps at about 250 K, 24 lasted. ", "lab_check": "In crystals of this sort these thresholds haven't been checked against measurements. In oxides, the same method's least thresholds for O came out 60% and 72% under two measured ones.", "crystal_in_r²SCAN": {"name": "MoS2 (2H structure)", "axes_in_which_directions_are_indexed_Å": {"a": [3.173, 0.0, 0.0], "b": [-1.587, 2.748, 0.0], "c": [0.0, 0.0, 12.435]}, "volume_per_atom_Å³": 18.07, "masses_Da": {"Mo": 95.95, "S": 32.06}, "shortest_distance_between_the_supercell's_images_Å": 15.0, "the_struck_atom's_bonds_Å": {"S": [2.4, 2.4, 2.4, 2.4, 2.4, 2.4]}, "note": "The cell, and so its axes and volume, are r²SCAN+rVV10's.", "the_struck_atom's_Bader_charge": 1.22, "mean_Bader_charges": {"Mo": 1.22, "S": -0.61}}, "direction": {"name": "random direction 4, along [−1 0.5 0.5 0.29], 24° from pointing at a bonded neighbour", "unit_vector": [-0.8, 0.004, 0.6], "atoms_near_its_line": [{"element": "S", "ahead_Å": 0.33, "aside_Å": 2.38}, {"element": "S", "ahead_Å": 0.94, "aside_Å": 2.21}, {"element": "S", "ahead_Å": 2.2, "aside_Å": 0.97}, {"element": "Mo", "ahead_Å": 2.54, "aside_Å": 1.91}, {"element": "S", "ahead_Å": 3.48, "aside_Å": 1.93}, {"element": "S", "ahead_Å": 4.73, "aside_Å": 1.87}]}, "threshold_displacement_energy_in_r²SCAN": {"for_any_lasting_damage": {"eV": 19.7, "between_eV": [18.8, 20.6]}, "for_a_vacancy_and_an_interstitial": {"eV": 19.7, "between_eV": [18.8, 20.6]}, "about": "Each is the middle of the two kicks that it lies between. The second needs an empty site: one that is left over when as many sites as possible are each given an atom of their own, within 0.8 of their shortest bond, or 0.65 for an atom of another element that has a nearer site. The second is usually sought up to three times the first, or 153 eV. The first also counts switched bonds and swapped atoms, if they cost over 0.5 eV. Either counts damage among any of the crystal's elements, and not only the struck one."}, "kicks_tried_in_r²SCAN": [{"kick_eV": 6.91, "outcome": "no damage: the crystal healed", "farthest_move_of_the_struck_atom_Å": 0.82, "most_kinetic_energy_of_another_atom_eV": 1.9, "fs": 41, "steps": 13, "drift_in_energy_as_percent_of_the_kick": 0.1}, {"kick_eV": 11.9, "outcome": "no damage: the crystal healed", "farthest_move_of_the_struck_atom_Å": 1.68, "most_kinetic_energy_of_another_atom_eV": 3.8, "fs": 289, "steps": 72, "drift_in_energy_as_percent_of_the_kick": 0.0}, {"kick_eV": 14.3, "outcome": "no damage: the crystal healed", "farthest_move_of_the_struck_atom_Å": 2.01, "most_kinetic_energy_of_another_atom_eV": 4.6, "fs": 271, "steps": 76, "drift_in_energy_as_percent_of_the_kick": -0.8}, {"kick_eV": 17.2, "outcome": "no damage: the crystal healed", "farthest_move_of_the_struck_atom_Å": 2.47, "most_kinetic_energy_of_another_atom_eV": 5.7, "fs": 310, "steps": 91, "drift_in_energy_as_percent_of_the_kick": -0.2}, {"kick_eV": 18.8, "outcome": "no damage: the crystal healed", "farthest_move_of_the_struck_atom_Å": 2.79, "most_kinetic_energy_of_another_atom_eV": 6.4, "fs": 313, "steps": 89, "drift_in_energy_as_percent_of_the_kick": -0.3}, {"kick_eV": 20.6, "outcome": "damage (empty sites: 1 Mo; atoms between sites or sharing one: 1 Mo)", "farthest_move_of_the_struck_atom_Å": 3.7, "most_kinetic_energy_of_another_atom_eV": 7.1, "stored_energy_eV": 8.67, "fs": 647, "steps": 150, "drift_in_energy_as_percent_of_the_kick": -1.2}], "course_of_the_weakest_damaging_kick_in_r²SCAN": {"kick_eV": 20.6, "columns": ["fs", "the struck atom's distance from its site, Å", "its kinetic energy, eV", "the cell's potential energy, eV"], "rows": [[6.56, 0.41, 18.24, 2.29], [10.36, 0.63, 14.89, 5.18], [14.64, 0.85, 10.52, 7.62], [21.34, 1.12, 6.21, 7.56], [30.1, 1.39, 4.52, 8.58], [46.75, 1.85, 3.14, 12.35], [67.62, 2.28, 1.94, 15.27], [102.42, 2.75, 1.34, 15.67], [152.73, 3.25, 1.12, 15.83], [228.21, 3.51, 1.84, 13.9], [339.54, 3.46, 0.36, 14.04], [509.41, 3.06, 0.09, 12.26]], "highest_potential_energy": {"eV": 16.13, "as_percent_of_the_kick": 78, "fs": 89.4, "the_struck_atom's_distance_from_its_site_Å": 2.59}, "most_kinetic_energy_of_another_atom": {"element": "S", "eV": 7.08, "fs": 24.9}, "closest_approaches_Å": {"Mo–Mo": 2.27, "Mo–S": 1.8, "S–S": 2.08}, "error_of_the_PAW_files_for_two_free_atoms_that_close_as_percent_of_the_kick": {"Mo–S": -0.2}}, "what_it_leaves_in_r²SCAN": {"kick_eV": 20.6, "the_struck_atom_ends": "between sites, 3.1 Å from its start", "empty_sites": [{"element": "Mo", "from_the_struck_atom's_site_Å": 0.0}], "atoms_out_of_place": 1, "those_atoms": [{"atom": "the struck Mo (number 0)", "moved_Å": 3.08, "nearest_site": "S", "from_that_site_Å": 1.88, "from_the_nearest_empty_site_or_its_periodic_image_Å": 3.08, "neighbours_Å": [["S", 2.14], ["S", 2.26], ["S", 2.35], ["S", 2.54], ["S", 2.67], ["S", 2.99], ["Mo", 3.13], ["Mo", 3.27]]}], "atoms_that_took_a_like_atom's_site": 0, "stored_energy_eV": 8.67, "stored_as_percent_of_the_kick": 42}, "energies_by_method": {"about": "Single points in VASP, without spin, on the r²SCAN structures from the kick of 20.6 eV, each less the perfect cell's energy in the same method. They show how far the methods agree on the energies behind the threshold, and aren't thresholds themselves.", "potential_energy_of_its_highest_frame": {"r²SCAN": {"eV": 16.13}, "PBEsol": {"eV": 15.12, "percent_over_r²SCAN": -6.2}, "RPBE": {"eV": 15.34, "percent_over_r²SCAN": -4.9}, "HSE06": {"eV": 17.13, "percent_over_r²SCAN": 6.2}, "with_other_settings": {"r²SCAN on four k-points": {"eV": 16.15, "percent_over_r²SCAN": 0.2}, "r²SCAN at 500 eV, with the PAW files Mo_sv_GW, S_h": {"eV": 16.1, "percent_over_r²SCAN": -0.1}}, "the_methods_agree_on_its_sign": true}, "energy_stored_in_the_relaxed_damage": {"r²SCAN": {"eV": 8.67}, "PBEsol": {"eV": 8.4, "percent_over_r²SCAN": -3.2}, "RPBE": {"eV": 8.51, "percent_over_r²SCAN": -1.9}, "HSE06": {"eV": 9.38, "percent_over_r²SCAN": 8.1}, "with_other_settings": {"r²SCAN on four k-points": {"eV": 8.69, "percent_over_r²SCAN": 0.2}, "r²SCAN at 500 eV, with the PAW files Mo_sv_GW, S_h": {"eV": 8.6, "percent_over_r²SCAN": -0.8}}, "the_methods_agree_on_its_sign": true}, "spin": "In r²SCAN, from parallel moments on the atoms around the damage, spin lowers its energy by 0.03 eV (0%), with a net moment of 0.1 μB."}, "projectiles_from_r²SCAN's_threshold_for_any_damage": {"about": "The least energy with which each could hand a free atom of this element 19.7 eV, in one head-on collision. These aren't a real ion's thresholds: it loses energy on its way in and pushes on several atoms at once, but in a compound can hand on more by way of another element's atom.", "ions_eV": {"H": 479.0, "He": 128.0, "B": 54.1, "F": 35.7, "Ar": 23.7, "As": 20.0, "Xe": 20.2}, "electron_keV": 557.0}, "structures": {"about": "Lengths are in Å, positions are Cartesian, and atoms are counted from 0.", "primitive_cell": {"symbols": ["Mo", "Mo", "S", "S", "S", "S"], "cell": [[3.1732, 0.0, 0.0], [-1.5866, 2.7481, 0.0], [0.0, 0.0, 12.4355]], "positions": [[0.0, 1.832, 3.1089], [1.5866, 0.916, 9.3266], [0.0, 1.832, 7.7709], [1.5866, 0.916, 4.6646], [1.5866, 0.916, 1.5531], [0.0, 1.832, 10.8823]]}, "struck_atom_of_the_primitive_cell": 0, "supercell_in_primitive_vectors": [[3, 2, -1], [2, 3, 1], [5, 0, 0]], "struck_atom_of_the_supercell": {"number": 0, "starts_at": [0.0, 1.832, 3.109]}, "supercell_after_the_kick_of_20.6_eV": {"symbols": ["Mo", "Mo", "S", "S", "S", "S", "Mo", "Mo", "S", "S", "S", "S", "Mo", "Mo", "S", "S", "S", "S", "Mo", "Mo", "S", "S", "S", "S", "Mo", "Mo", "S", "S", "S", "S", "Mo", "Mo", "S", "S", "S", "S", "Mo", "Mo", "S", "S", "S", "S", "Mo", "Mo", "S", "S", "S", "S", "Mo", "Mo", "S", "S", "S", "S", "Mo", "Mo", "S", "S", "S", "S", "Mo", "Mo", "S", "S", "S", "S", "Mo", "Mo", "S", "S", "S", "S", "Mo", "Mo", "S", "S", "S", "S", "Mo", "Mo", "S", "S", "S", "S", "Mo", "Mo", "S", "S", "S", "S", "Mo", "Mo", "S", "S", "S", "S", "Mo", "Mo", "S", "S", "S", "S", "Mo", "Mo", "S", "S", "S", "S", "Mo", "Mo", "S", "S", "S", "S", "Mo", "Mo", "S", "S", "S", "S", "Mo", "Mo", "S", "S", "S", "S", "Mo", "Mo", "S", "S", "S", "S", "Mo", "Mo", "S", "S", "S", "S", "Mo", "Mo", "S", "S", "S", "S", "Mo", "Mo", "S", "S", "S", "S"], "cell": [[6.3464, 5.4961, -12.4355], [1.5866, 8.2442, 12.4355], [15.8659, 0.0, 0.0]], "positions": [[-1.31, 2.83, 5.71], [1.58, 0.92, 9.26], [-0.09, 1.87, 7.72], [1.7, 0.85, 4.63], [1.71, 0.89, 1.54], [0.0, 1.83, 10.85], [3.25, 1.81, 3.05], [4.75, 0.92, 9.3], [3.17, 1.84, 7.74], [4.82, 0.91, 4.64], [4.85, 0.89, 1.53], [3.15, 1.82, 10.85], [1.69, 4.6, 3.03], [3.16, 3.67, 9.31], [1.58, 4.59, 7.76], [3.24, 3.65, 4.61], [3.24, 3.63, 1.5], [1.59, 4.58, 10.88], [6.4, 1.83, 3.09], [7.92, 0.91, 9.34], [6.35, 1.84, 7.77], [7.94, 0.91, 4.66], [7.99, 0.91, 1.55], [6.32, 1.83, 10.88], [4.81, 4.58, 3.06], [6.34, 3.66, 9.33], [4.76, 4.59, 7.77], [6.38, 3.67, 4.63], [6.4, 3.66, 1.52], [4.74, 4.58, 10.88], [3.21, 7.33, 3.08], [4.75, 6.41, 9.33], [3.17, 7.33, 7.78], [4.8, 6.41, 4.63], [4.8, 6.43, 1.52], [3.16, 7.33, 10.89], [9.54, 1.82, 3.13], [11.08, 0.91, 9.35], [9.5, 1.83, 7.8], [11.02, 0.87, 4.75], [11.16, 0.92, 1.61], [9.5, 1.83, 10.9], [7.96, 4.59, 3.09], [9.51, 3.66, 9.35], [7.93, 4.58, 7.79], [9.51, 3.68, 4.66], [9.57, 3.67, 1.56], [7.92, 4.58, 10.89], [6.38, 7.34, 3.09], [7.93, 6.41, 9.34], [6.34, 7.33, 7.78], [7.95, 6.42, 4.64], [7.97, 6.42, 1.54], [6.34, 7.33, 10.89], [4.79, 10.06, 3.12], [6.34, 9.16, 9.33], [4.75, 10.08, 7.79], [6.39, 9.16, 4.66], [6.39, 9.19, 1.55], [4.75, 10.07, 10.89], [12.64, 1.8, 3.27], [14.25, 0.91, 9.34], [12.66, 1.84, 7.8], [14.03, 0.75, 5.0], [14.41, 0.99, 1.92], [12.67, 1.83, 10.9], [11.12, 4.6, 3.13], [12.67, 3.66, 9.35], [11.09, 4.58, 7.8], [12.52, 3.64, 4.87], [12.76, 3.61, 1.66], [11.09, 4.59, 10.9], [9.54, 7.34, 3.1], [11.1, 6.42, 9.34], [9.51, 7.32, 7.78], [11.11, 6.44, 4.67], [11.15, 6.41, 1.57], [9.52, 7.34, 10.89], [7.97, 10.11, 3.11], [9.52, 9.16, 9.33], [7.93, 10.07, 7.77], [9.55, 9.17, 4.66], [9.55, 9.18, 1.55], [7.93, 10.08, 10.88], [6.35, 12.84, 3.18], [7.93, 11.91, 9.32], [6.33, 12.81, 7.79], [8.01, 11.94, 4.67], [7.95, 11.99, 1.6], [6.35, 12.82, 10.89], [14.36, 4.55, 3.11], [15.87, 3.68, 9.33], [14.26, 4.54, 7.75], [16.05, 3.45, 4.32], [15.88, 3.81, 1.46], [14.28, 4.6, 10.87], [12.71, 7.33, 3.13], [14.28, 6.42, 9.3], [12.68, 7.34, 7.77], [14.32, 6.4, 4.66], [14.29, 6.41, 1.59], [12.7, 7.33, 10.87], [11.16, 10.06, 3.1], [12.69, 9.16, 9.32], [11.1, 10.07, 7.77], [12.73, 9.16, 4.67], [12.74, 9.14, 1.56], [11.1, 10.09, 10.87], [9.64, 12.85, 3.11], [11.1, 11.91, 9.3], [9.51, 12.81, 7.74], [11.19, 11.88, 4.65], [11.18, 11.88, 1.55], [9.52, 12.85, 10.85], [15.91, 7.33, 3.11], [17.45, 6.42, 9.32], [15.87, 7.34, 7.76], [17.51, 6.39, 4.63], [17.49, 6.45, 1.51], [15.85, 7.33, 10.87], [14.32, 10.07, 3.11], [15.86, 9.16, 9.32], [14.28, 10.08, 7.77], [15.91, 9.15, 4.67], [15.9, 9.15, 1.56], [14.27, 10.08, 10.88], [12.76, 12.8, 3.1], [14.27, 11.91, 9.32], [12.69, 12.82, 7.76], [14.33, 11.9, 4.66], [14.34, 11.89, 1.55], [12.68, 12.83, 10.86], [17.49, 10.07, 3.11], [19.03, 9.16, 9.34], [17.45, 10.08, 7.78], [19.07, 9.14, 4.66], [19.08, 9.17, 1.55], [17.44, 10.07, 10.89], [15.9, 12.81, 3.11], [17.44, 11.91, 9.34], [15.86, 12.83, 7.78], [17.46, 11.88, 4.68], [17.5, 11.91, 1.57], [15.85, 12.82, 10.89], [19.04, 12.82, 3.15], [20.61, 11.9, 9.34], [19.02, 12.82, 7.79], [20.62, 11.86, 4.69], [20.67, 11.93, 1.61], [19.02, 12.82, 10.9]]}}, "run_times": ["r²SCAN+rVV10 relaxation of the crystal's own cell in VASP (6 atoms): 153 s on 16 vCPUs (AMD EPYC).", "r²SCAN relaxation in VASP (150 atoms): 508 s on 32 vCPUs (AMD EPYC).", "a leg of a r²SCAN trajectory in VASP, 8 runs (150 atoms): 1,126 to 3,757 s each on 32 vCPUs (AMD EPYC, Intel Xeon).", "r²SCAN relaxation after a trajectory, in VASP (150 atoms): 780 s on 32 vCPUs (Intel Xeon).", "single points in VASP (r²SCAN, PBEsol, RPBE), 3 runs (150 atoms): 264 to 395 s each on 32 vCPUs (AMD EPYC, Intel Xeon).", "single point in VASP (r²SCAN), 7 runs (150 atoms): 332 to 843 s each on 32 vCPUs (AMD EPYC, Intel Xeon).", "single points in VASP (r²SCAN, HSE06), 3 runs (150 atoms): 2,390 to 3,105 s each on 32 vCPUs (AMD EPYC, Intel Xeon).", "r²SCAN single point in VASP, with Bader's charges by critic2 (150 atoms): 210 s on 32 vCPUs (AMD EPYC)."]}